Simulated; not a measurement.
{"formula": "TbVO4", "space_group": "I4_1/amd", "property": "relaxed structure and ground state", "method": {"name": "revPBE", "program": "our DFT code", "in_general": "The crystal is relaxed with density functional theory in our DFT code, a plane-wave PAW code, using revPBE, a GGA functional, with spin. DFT starts from a learned potential's guess (PET-MAD or PET-OMat) where that lies near the starting structure, and from the starting structure too where the guess goes far. A few collinear magnetic orders are tried wherever a moment survives, and the relaxation keeps the starting symmetry unless such an order lowers it. All this is at 0 K, for perfectly ordered crystals, without zero-point energy, spin–orbit coupling, a Hubbard U or long-range dispersion forces.", "caveats": ["Holding 4f in the core can leave false steps in formation energy against La and Lu, which keep it in the valence. We haven't measured them in revPBE. A frozen 4f shell overstates the lanthanides' contraction. In our r²SCAN tests against measured cells, insulators' volumes were typically 2% too large with Pr or Nd and 1 to 2% too small with Dy to Tm, against 0.5% too large with Y, La or Lu.", "Tb's filled 4f level can really lie above the anions' bands, and narrow the gap greatly. Tb₂O₃'s measured optical gap is 3.8 eV (quoted by Gillen et al., arXiv:1208.0503), while in our test HSE06 gave 5.1 with that shell frozen.", "Our PAW files hold the 4f electrons of Tb in the core, as those of a trivalent ion, so its 4f moments and levels are left out unless a method treats that shell by name."]}, "notes": ["Tb is calculated as trivalent, with its 4f electrons held in the core, so their moment and levels are left out. Its PAW file is pslibrary's, regenerated by Quantum ESPRESSO 7.5's atomic code with an added f projector that was set by agreement with VASP."], "values": {"volume_Å3_per_atom": 14.07, "density_g_per_cm3": 5.39, "formation_energy_eV_per_atom": -2.909, "band_gap_eV": 2.92, "least_direct_gap_eV": 2.92, "magnetic_order_without_4f_moments": "none"}, "structure": {"origin_choice": 2, "cell": {"a": 7.287, "c": 6.362}, "sites": [["Tb", "4a", 0, 0.75, 0.125], ["V", "4b", 0, 0.25, 0.375], ["O", "16h", 0, 0.0676, 0.202]], "relaxed_in": "revPBE", "starting_structure": "a measured one from the Crystallography Open Database", "before_relaxation": {"space_group": "I4_1/amd", "origin_choice": 2, "cell": {"a": 7.177, "c": 6.329}, "sites": [["Tb", "4a", 0, 0.75, 0.125], ["V", "4b", 0, 0.25, 0.375], ["O", "16h", 0, 0.065, 0.201]]}}, "measured": ["Measured at an unlisted temperature: a = 7.177 Å and c = 6.329 Å (Fuess and Kallel, Journal of Solid State Chemistry 5, 11, 1972; COD 1526059). The relaxed volume is 3.6% larger. In the measured cell, the relaxed fractional coordinates put every atom within 0.02 Å of its measured place."], "notes_on_the_results": {"notes": ["Relaxed TbVO₄: space group I4_1/amd, 12 atoms in the primitive cell, 14.07 Å³ per atom, 5.39 g/cm³", "Neighbours: Tb has 8 O (4 at 2.37 and 4 at 2.47 Å) [distorted TbO₈ triangular dodecahedron]. V has 4 O at 1.73 Å [VO₄ tetrahedron, angles 101 to 114°]. O has 1 V at 1.73 Å and 2 Tb at 2.37 and 2.47 Å. The shortest Tb–V distance is 3.18 Å, Tb–Tb 3.98 Å and V–V 3.98 Å.", "Formation energy: −2.909 eV per atom, from hcp Tb (space group P6_3/mmc), bcc V (space group Im-3m) and O₂ molecules.", "Holding 4f in the core can leave false steps in formation energy against La and Lu, which keep it in the valence. We haven't measured them in revPBE. A frozen 4f shell overstates the lanthanides' contraction. In our r²SCAN tests against measured cells, insulators' volumes were typically 2% too large with Pr or Nd and 1 to 2% too small with Dy to Tm, against 0.5% too large with Y, La or Lu. Tb's filled 4f level can really lie above the anions' bands, and narrow the gap greatly. Tb₂O₃'s measured optical gap is 3.8 eV (quoted by Gillen et al., arXiv:1208.0503), while in our test HSE06 gave 5.1 with that shell frozen.", "Magnetism: no moments survive from a start with parallel spins. Tb's 4f moment is left out, since its 4f electrons are held in the core.", "Band gap (revPBE): 2.92 eV, direct, at Γ."]}, "run_times": {"this_calculation": ["Our DFT code, revPBE single point, 2 runs (12 atoms): 6 s (6×6×6 k-mesh) and 16 s (4×4×4 k-mesh, spin-polarised) on 4 vCPUs.", "Our DFT code, revPBE relaxation (12 atoms, 4×4×4 k-mesh, 6 steps): 9 s on 4 vCPUs (AMD EPYC).", "Our DFT code, revPBE single point with band energies, 2 runs (12 atoms, 4×4×4 k-mesh): 3 s (bands at 9 k-points) and 13 s (bands at 60 k-points) on 4 vCPUs.", "Together these used 3.1 vCPU-minutes."]}}